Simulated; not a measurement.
{"subject": "A step of wet etching: the Si–Ge bond of Si(GeH₃)(SiH₃)(OH)–GeH₃, attacked in water by water, with 3 further water molecules", "context": "The cluster is a free molecule that stands for one site of SiGe, with no lattice to hold it. The etchant is met in rinses and every aqueous bath. Clusters and etchants are crossed systematically, so this needn't be a workable etch, and one step's rate isn't a film's etch rate.", "cluster_smiles": "O[Si:1]([SiH3])([GeH3])[GeH3:2]", "etchant_smiles": "[OH2:3]", "numbered_atoms": "1 is the centre, 2 leaves it, and 3 or an atom like it attacks. Protons on N, O, S and halogens are free to move, so the names are of the starting forms.", "total_charge": 0, "method": {"search": "A learned potential (OrbMol-v2), with a correction for the solvent that we fitted to DFT, searched at random for the complexes, intermediates and saddles, with protons passing directly or by way of the other molecules. It kept only paths on which the named etchant breaks the named bond, though a water may bind the centre too, and which leave the cluster's other bonds whole. So an attack by another of the molecules, on another bond or on a capping group may be faster. Most of that search ran on a quicker network that we taught to copy the potential, which then refined the lowest. All structures are closed shells, so no path by way of radicals, or of the solid's own electrons and holes, was searched.", "structures_and_vibrations": "B3LYP-D4 in PySCF, in a C-PCM continuum of water with SMD's radii (but at least 2 Å for metals), then converged the lowest candidates, followed each saddle downhill to both its ends by relaxations in short steps, and gave the vibrations, by differences of its forces. Its basis is def2-SVP on H to F, and def2-TZVP on heavier atoms without the main groups' f functions, with diffuse functions on N, chalcogens and halogens. Every structure, vibration and energy here is from DFT or beyond. ", "energies": "Final energies are single points by PySCF, in the def2-TZVPD basis with density fitting, in SMD's continuum of water at 25 °C, with SMD18's radii for Br and I and at least 2 Å for each metal. Elements past Kr have def2's scalar-relativistic core potentials, and there is no other relativity, no spin–orbit coupling and no counterpoise correction. The second continuum is C-PCM, with 1.2 times the van der Waals radii (1.32 Å for H, and at least 2.4 Å for metals) and no surface tensions. The values in a vacuum are on the same structures. There most ions with two or more negative charges don't bind their last electrons, which only the basis holds in. CCSD(T) is a composite estimate of its basis limit in a vacuum, with ωB97M-V's solvation energy added: Hartree–Fock in quadruple zeta, MP2's correlation extrapolated from triple and quadruple zeta (both by PySCF), and Psi4's DLPNO-CCSD(T) less its local MP2 in triple zeta, with its normal cut-offs, but for a tight one on pairs and looser ones on triples. The bases are jun-cc-pV(n+d)Z for H, B to F and Al to Cl, cc-pwCVnZ for the d block, and aug-cc-pwCVnZ less its highest diffuse shell for the heavier p block, with core potentials from Cu on. The d block's outer cores and the heavier p block's d shells are correlated, and other cores are frozen. On 14 small reactions of ours, the local approximation was 0.014 eV (0.6% of their mean size) from canonical CCSD(T) on average, and at most 0.04 eV (3%), and bound every complex a little too weakly.", "charges_and_bond_orders": "Charges, Wiberg's bond orders (both in intrinsic atomic orbitals) and frontier levels are ωB97M-V's in SMD. Atoms are numbered by their lines in that point's own structure, and angles are in degrees.", "free_energies": "A free energy adds to each method's energy the zero-point and thermal terms of a rigid rotor and harmonic oscillator, with Grimme's free-rotor entropy for soft modes, at 1 mol/L. Each state is the lowest arrangement that was found for it, with no symmetry number or entropy of conformers, so values are for one bond. Changes of conformer and of hydrogen bonds, the moves of protons away from an intermediate's centre or within the reactants' and products' complexes, and a metal's uptake of water are all taken to be fast.", "barriers_and_rates": "The barrier is the largest rise in free energy along the path, from the separate reactants, their complex, or any intermediate that is reached before that rise's top. B3LYP-D4, with estimated thermal terms, judges which minima off the path are so reached. But where such a minimum seemed deep enough to raise the barrier, and its way in lay within about 30 kJ/mol of that top, ωB97M-V at 25 °C settles it for all methods. Every method's barrier is along the path that is lowest by ωB97M-V, which needn't be its own lowest. Rates are Eyring's, with no tunnelling or recrossing. The continuum is that of pure water at 25 °C at every temperature, which is a rough stand-in for a hot or concentrated bath, and its own entropy is counted in the energy. Bringing molecules together costs a gas's entropy here, so a barrier from the separate reactants probably grows too fast with temperature, by roughly 15 kJ/mol in 100 K, and these rates give no reliable activation energy."}, "known_errors": "These calculations missed their check against measurements, in every method. On 31 measured rates of molecules in water, ωB97M-V's barriers are 13 kJ/mol (17%) off on average, which is over a hundredfold in rate. It orders 49 of 53 clearly different pairs of molecules' rates rightly, but its differences are about as far off as the measured ones are large. Against 19 etch rates of Si, Ge and their compounds, each taken as one site's barrier, it's 27 kJ/mol (30%) off, and orders only 16 of 21 clear pairs rightly, so it doesn't predict selectivities. Its 22 activation energies are 30 kJ/mol (51%) too low on average. No molecule tested an oxidation, fluoride's attack on Si, or any bond of Si or Ge but Si–O, and nothing tested HfO₂, ZrO₂, a low-k film or any III–V compound but AlN. For bonds of Ge, ωB97M-V rightly makes SiGe slower than Si in TMAH, but with a barrier 40 kJ/mol (46%) too high. That of Ge in H₂O₂ is 57 (83%) too high, which wrongly makes it slower than Si there, though it really etches far faster. In our own tests, three new searches in place of the one, with an earlier and less thorough way of following them up, moved 102 barriers by 4 kJ/mol (6%) on average, 13 of them by over 10, and by at most 26. Converging and vibrating the structures again in a triple-zeta basis on every atom moved 21 smaller cases' barriers by 1.2 kJ/mol (1.4%) on average, and by at most 4. The forces leave out the grid's response. Adding it, on a finer grid, moved 34 structures' free energies by 0.3 kJ/mol on average (0.4% of a typical barrier), and by at most 3.", "separate_reactants": {"about": "The zero of every level is the cluster alone at 1 mol/L, and the etchant together with its waters at 13.8 mol/L, which is pure water's 55.3 shared among such clusters, each in the continuum.", "cluster": {"centre": "Si2", "centre's_charge": 0.59, "centre's_neighbours": [{"atoms": "Si2–Ge5", "group": "GeH₃, which leaves", "length_ang": 2.4, "bond_order": 0.94, "charge": 0.19}, {"atoms": "Si2–O1", "group": "OH", "length_ang": 1.681, "bond_order": 0.74, "charge": -0.9, "hydrogen_bonds_accepted": 0, "angle_from_the_leaving_atom": 111}, {"atoms": "Si2–Si3", "group": "SiH₃", "length_ang": 2.346, "bond_order": 0.97, "charge": 0.39, "angle_from_the_leaving_atom": 110}, {"atoms": "Si2–Ge4", "group": "GeH₃", "length_ang": 2.4, "bond_order": 0.94, "charge": 0.19, "angle_from_the_leaving_atom": 109}], "highest_filled_eV": -9.068, "lowest_empty_eV": 0.81}, "etchant_with_its_waters": {"molecules": "4 H₂O", "highest_filled_eV": -11.552}}, "mechanism": "direct: no adduct of the new group was found to lie on the path", "lowest_path_found": [{"point": "the reactants' complex", "molecules": "Ge₂Si₂H₁₀O + 4 H₂O", "free_energy_at_25_C_kJ_per_mol": {"ωB97M-V": 14.2, "PBE0-D3(BJ)": 8.5, "r²SCAN-D4": 10.0, "LC-ωPBE-D3(BJ)": 12.2, "ωB97M-V in C-PCM": 16.6}, "energy_without_thermal_terms_by_ωB97M-V_kJ_per_mol": -34.2, "centre": "Si2", "centre's_charge": 0.58, "centre's_neighbours": [{"atoms": "Si2–Ge5", "group": "GeH₃, which leaves", "length_ang": 2.399, "bond_order": 0.95, "charge": 0.2}, {"atoms": "Si2–O1", "group": "OH", "length_ang": 1.675, "bond_order": 0.75, "charge": -0.89, "hydrogen_bonds_accepted": 1, "angle_from_the_leaving_atom": 110}, {"atoms": "Si2–Si3", "group": "SiH₃", "length_ang": 2.346, "bond_order": 0.98, "charge": 0.39, "angle_from_the_leaving_atom": 111}, {"atoms": "Si2–Ge4", "group": "GeH₃", "length_ang": 2.402, "bond_order": 0.94, "charge": 0.18, "angle_from_the_leaving_atom": 108}]}, {"point": "saddle 1", "what": "Between the two ends of its descents, Si2–O6 forms, Si2–Ge5 breaks, H20 moves from O6 to O9 and H27 moves from O9 to O7.", "unstable_mode_per_cm": "150i", "that_mode_mostly_changes": ["O7–H27", "O9–H27", "O6–H20"], "free_energy_at_25_C_kJ_per_mol": {"ωB97M-V": 89.9, "PBE0-D3(BJ)": 83.7, "r²SCAN-D4": 77.3, "LC-ωPBE-D3(BJ)": 99.9, "ωB97M-V in C-PCM": 96.9}, "energy_without_thermal_terms_by_ωB97M-V_kJ_per_mol": 43.7, "centre": "Si2", "centre's_charge": 0.93, "centre's_neighbours": [{"atoms": "Si2–Ge5", "group": "GeH₃, which leaves", "length_ang": 2.88, "bond_order": 0.46, "charge": -0.19}, {"atoms": "Si2–O1", "group": "OH", "length_ang": 1.699, "bond_order": 0.68, "charge": -0.86, "hydrogen_bonds_accepted": 1, "angle_from_the_leaving_atom": 86}, {"atoms": "Si2–Si3", "group": "SiH₃", "length_ang": 2.337, "bond_order": 0.94, "charge": 0.34, "angle_from_the_leaving_atom": 81}, {"atoms": "Si2–Ge4", "group": "GeH₃", "length_ang": 2.395, "bond_order": 0.91, "charge": 0.15, "angle_from_the_leaving_atom": 84}, {"atoms": "Si2–O6", "group": "OH", "length_ang": 1.774, "bond_order": 0.52, "charge": -0.86, "hydrogen_bonds_accepted": 1, "angle_from_the_leaving_atom": 175}], "other_changing_bonds": [{"atoms": "O6–H20", "length_ang": 1.488, "bond_order": 0.21}, {"atoms": "O7–H27", "length_ang": 1.324, "bond_order": 0.32}, {"atoms": "O9–H20", "length_ang": 1.043, "bond_order": 0.62}, {"atoms": "O9–H27", "length_ang": 1.119, "bond_order": 0.51}]}, {"point": "intermediate 1", "what": "an intermediate with the bond broken and a new group on the centre", "molecules": "GeSi₂H₈O₂ + GeH₃⁻ + H₃O⁺ + 2 H₂O", "free_energy_at_25_C_kJ_per_mol": {"ωB97M-V": 71.8, "PBE0-D3(BJ)": 71.3, "r²SCAN-D4": 62.3, "LC-ωPBE-D3(BJ)": 86.4, "ωB97M-V in C-PCM": 80.7}, "energy_without_thermal_terms_by_ωB97M-V_kJ_per_mol": 26.1, "centre": "Si2", "centre's_charge": 1.07, "centre's_neighbours": [{"atoms": "Si2–Ge5", "group": "GeH₃, which leaves", "length_ang": 4.38, "bond_order": 0, "charge": -0.35}, {"atoms": "Si2–O1", "group": "OH", "length_ang": 1.665, "bond_order": 0.75, "charge": -0.87, "hydrogen_bonds_accepted": 1, "angle_from_the_leaving_atom": 46}, {"atoms": "Si2–Si3", "group": "SiH₃", "length_ang": 2.35, "bond_order": 0.94, "charge": 0.35, "angle_from_the_leaving_atom": 138}, {"atoms": "Si2–Ge4", "group": "GeH₃", "length_ang": 2.394, "bond_order": 0.94, "charge": 0.18, "angle_from_the_leaving_atom": 68}, {"atoms": "Si2–O7", "group": "OH", "length_ang": 1.677, "bond_order": 0.72, "charge": -0.87, "hydrogen_bonds_accepted": 1, "angle_from_the_leaving_atom": 109}]}, {"point": "saddle 2", "what": "Between the two ends of its descents, H10 moves from O1 to Ge5 and H25 moves from O8 to O1.", "unstable_mode_per_cm": "1264i", "that_mode_mostly_changes": ["O1–H10", "Ge5–H10"], "free_energy_at_25_C_kJ_per_mol": {"ωB97M-V": 77.5, "PBE0-D3(BJ)": 70.4, "r²SCAN-D4": 56.2, "LC-ωPBE-D3(BJ)": 87.9, "ωB97M-V in C-PCM": 80.4}, "energy_without_thermal_terms_by_ωB97M-V_kJ_per_mol": 48.4, "centre": "Si2", "centre's_charge": 1.1, "centre's_neighbours": [{"atoms": "Si2–Ge5", "group": "GeH₃, which leaves", "length_ang": 4.121, "bond_order": 0, "charge": -0.11}, {"atoms": "Si2–O1", "group": "OH", "length_ang": 1.635, "bond_order": 0.83, "charge": -0.92, "hydrogen_bonds_accepted": 1, "angle_from_the_leaving_atom": 42}, {"atoms": "Si2–Si3", "group": "SiH₃", "length_ang": 2.362, "bond_order": 0.92, "charge": 0.31, "angle_from_the_leaving_atom": 74}, {"atoms": "Si2–Ge4", "group": "GeH₃", "length_ang": 2.399, "bond_order": 0.91, "charge": 0.15, "angle_from_the_leaving_atom": 144}, {"atoms": "Si2–O7", "group": "OH", "length_ang": 1.686, "bond_order": 0.67, "charge": -0.88, "hydrogen_bonds_accepted": 1, "angle_from_the_leaving_atom": 102}], "other_changing_bonds": [{"atoms": "O1–H10", "length_ang": 1.235, "bond_order": 0.39}, {"atoms": "O1–H25", "length_ang": 1.449, "bond_order": 0.23}, {"atoms": "Ge5–H10", "length_ang": 1.859, "bond_order": 0.53}, {"atoms": "O8–H25", "length_ang": 1.055, "bond_order": 0.6}]}, {"point": "the products' complex", "molecules": "GeSi₂H₈O₂ + GeH₄ + 3 H₂O", "free_energy_at_25_C_kJ_per_mol": {"ωB97M-V": -62.0, "PBE0-D3(BJ)": -45.3, "r²SCAN-D4": -55.7, "LC-ωPBE-D3(BJ)": -56.9, "ωB97M-V in C-PCM": -59.7}, "energy_without_thermal_terms_by_ωB97M-V_kJ_per_mol": -96.4, "centre": "Si2", "centre's_charge": 1.09, "centre's_neighbours": [{"atoms": "Si2–Ge5", "group": "GeH₄, which leaves", "length_ang": 4.244, "bond_order": 0, "charge": 0.39}, {"atoms": "Si2–O1", "group": "OH", "length_ang": 1.656, "bond_order": 0.78, "charge": -0.93, "hydrogen_bonds_accepted": 0}, {"atoms": "Si2–Si3", "group": "SiH₃", "length_ang": 2.353, "bond_order": 0.94, "charge": 0.34}, {"atoms": "Si2–Ge4", "group": "GeH₃", "length_ang": 2.402, "bond_order": 0.92, "charge": 0.15}, {"atoms": "Si2–O8", "group": "OH", "length_ang": 1.662, "bond_order": 0.74, "charge": -0.89, "hydrogen_bonds_accepted": 1}]}], "barrier": {"at_25_C_kJ_per_mol": {"ωB97M-V": 89.9, "PBE0-D3(BJ)": 83.7, "r²SCAN-D4": 77.3, "LC-ωPBE-D3(BJ)": 99.9, "ωB97M-V in C-PCM": 96.9}, "range_over_the_methods_kJ_per_mol": 22.6, "that_range_as_percent_of_ωB97M-V's_barrier": 25, "by_ωB97M-V_it_runs": "from the separate reactants to saddle 1", "its_parts_by_ωB97M-V_kJ_per_mol": {"energy_in_a_vacuum": 86.8, "the_continuum": -43.1, "zero_point_energy": -1.6, "thermal_enthalpy": -2.7, "minus_T_times_entropy": 50.5}, "the_same_rise_by_the_structures'_B3LYP-D4_kJ_per_mol": 99.7}, "rates": [{"celsius": 25, "barrier_by_ωB97M-V_kJ_per_mol": 89.9, "log10_of_the_rate_per_second_in_pure_water": {"ωB97M-V": -3.0, "PBE0-D3(BJ)": -1.9, "r²SCAN-D4": -0.8, "LC-ωPBE-D3(BJ)": -4.7, "ωB97M-V in C-PCM": -4.2}}, {"celsius": 80, "barrier_by_ωB97M-V_kJ_per_mol": 99.7, "log10_of_the_rate_per_second_in_pure_water": {"ωB97M-V": -1.9, "PBE0-D3(BJ)": -1.0, "r²SCAN-D4": 0.0, "LC-ωPBE-D3(BJ)": -3.4, "ωB97M-V in C-PCM": -2.9}}, {"celsius": 160, "barrier_by_ωB97M-V_kJ_per_mol": 114.1, "log10_of_the_rate_per_second_in_pure_water": {"ωB97M-V": -0.8, "PBE0-D3(BJ)": -0.1, "r²SCAN-D4": 0.7, "LC-ωPBE-D3(BJ)": -2.0, "ωB97M-V in C-PCM": -1.7}}], "net_reaction": {"about": "That bond's reaction with the neutral reagent, between separate molecules in the continuum with no explicit water, each at 1 mol/L but for water, which is pure. Against eight measured equilibria, ωB97M-V's net reactions are 28 kJ/mol (109%) too favourable for the four in which HF replaces a borate's OH, and 6 (47%) off on average for the rest.", "smiles": "O + O[Si]([SiH3])([GeH3])[GeH3] >> O[Si](O)([SiH3])[GeH3] + [GeH4]", "free_energy_at_25_C_kJ_per_mol": {"ωB97M-V": -85.2, "PBE0-D3(BJ)": -67.0, "r²SCAN-D4": -79.9, "LC-ωPBE-D3(BJ)": -75.6, "CCSD(T)": -79.4, "ωB97M-V in C-PCM": -89.2}, "energy_without_thermal_terms_by_ωB97M-V_kJ_per_mol": -67.2}, "other_saddles_or_held_points": {"about": "These are the structures' own B3LYP-D4 energies, with no thermal terms, above the reactants' complex. None is on the paths above.", "list": [{"between": ["the products' complex", "an intermediate with the bond broken and a new group on the centre"], "is_a_saddle": true, "energy_kJ_per_mol": 94.3, "changing_bonds_ang": ["O–H 1.15", "O–H 1.28", "O–H 1.03"]}, {"between": ["intermediate 1", "an intermediate with the bond broken and a new group on the centre"], "is_a_saddle": true, "energy_kJ_per_mol": 96.9, "changing_bonds_ang": ["O–H 1.26", "O–H 1.16"]}, {"between": ["an intermediate with the bond broken and a new group on the centre", "an adduct"], "is_a_saddle": true, "energy_kJ_per_mol": 97.3, "changing_bonds_ang": ["Si–Ge 3.03"]}, {"between": ["the reactants' complex", "an adduct"], "is_a_saddle": true, "energy_kJ_per_mol": 98.0, "changing_bonds_ang": ["Si–Ge 2.53", "Si–O 1.88"]}]}, "starts_in_the_search": 9791, "series": ["Si(OH)–GeH₃, with SiH₃ or GeH₃ on the centre, in which what changes is the number of GeH₃ groups on the centre", "Si(GeH₃)(SiH₃)(OH)–GeH₃ with each etchant"], "structures_ang": {"the separate cluster": ["O -1.210 1.393 1.135", "Si -0.273 0.333 0.229", "Si 0.037 1.386 -1.844", "Ge -1.386 -1.772 -0.071", "Ge 1.848 -0.059 1.283", "H -1.451 1.127 2.036", "H 0.862 0.504 -2.712", "H 0.740 2.688 -1.684", "H -1.265 1.635 -2.519", "H -1.662 -2.449 1.289", "H -2.736 -1.600 -0.801", "H -0.504 -2.723 -0.908", "H 2.630 1.258 1.482", "H 1.662 -0.716 2.669", "H 2.707 -1.005 0.417"], "the reactants' complex": ["O 1.062 -0.563 0.647", "Si 0.699 -0.767 -0.975", "Si 0.408 -3.072 -1.300", "Ge -1.315 0.398 -1.569", "Ge 2.487 0.086 -2.329", "O 1.547 1.951 1.316", "O -0.827 -1.396 2.450", "O -2.549 0.697 2.074", "O -0.932 2.888 1.871", "H -0.110 -1.158 1.813", "H 1.658 -3.822 -1.006", "H -0.669 -3.591 -0.414", "H 0.022 -3.326 -2.713", "H -1.534 0.334 -3.097", "H -1.238 1.885 -1.161", "H -2.561 -0.215 -0.891", "H 2.701 1.591 -2.053", "H 2.166 -0.084 -3.828", "H 3.817 -0.642 -2.035", "H 1.269 0.378 0.929", "H 1.862 2.425 0.530", "H -1.175 -2.241 2.127", "H -1.966 -0.094 2.204", "H -2.960 0.557 1.207", "H -1.531 2.101 1.960", "H -0.983 3.342 2.726", "H 0.654 2.339 1.515"], "saddle 1": ["O 0.998 1.124 -0.404", "Si 0.921 -0.542 -0.083", "Si 2.856 -1.826 0.180", "Ge -1.097 -1.389 0.889", "Ge 1.546 0.181 2.633", "O 0.573 -0.840 -1.797", "O -1.227 2.273 -1.487", "O -3.185 1.939 0.345", "O -1.267 0.385 -3.022", "H 1.250 1.651 0.368", "H 2.730 -2.660 1.406", "H 3.157 -2.750 -0.958", "H 4.048 -0.948 0.339", "H -2.125 -1.908 -0.153", "H -1.836 -0.318 1.733", "H -0.794 -2.561 1.851", "H 0.853 -0.642 3.790", "H 1.092 1.640 3.058", "H 3.025 0.209 3.197", "H -0.504 -0.169 -2.576", "H 0.564 -1.781 -2.032", "H -0.403 1.984 -1.018", "H -1.963 2.168 -0.824", "H -2.906 1.191 0.901", "H -4.020 1.647 -0.054", "H -0.965 0.645 -3.909", "H -1.323 1.297 -2.376"], "intermediate 1": ["O 0.459 -0.844 0.890", "Si 1.256 -0.594 -0.551", "Si 3.183 -1.937 -0.456", "Ge -0.185 -0.963 -2.427", "Ge -2.959 -0.821 0.618", "O 0.657 1.238 2.723", "O 1.691 1.018 -0.701", "O -1.421 1.962 1.388", "O -0.391 2.811 -0.789", "H -0.526 -0.731 0.887", "H 4.005 -1.586 0.733", "H 2.796 -3.369 -0.365", "H 4.004 -1.740 -1.679", "H -1.149 0.225 -2.614", "H 0.662 -1.103 -3.710", "H -1.011 -2.250 -2.247", "H -3.749 -0.673 -0.750", "H -2.688 -2.381 0.505", "H -4.228 -0.927 1.568", "H 0.764 0.389 2.238", "H 0.483 0.993 3.646", "H 0.403 2.227 -0.854", "H 2.402 1.369 -0.140", "H -1.041 2.330 0.497", "H -1.856 1.056 1.158", "H -0.945 2.568 -1.549", "H -0.614 1.734 1.981"], "saddle 2": ["O -0.058 0.540 -0.471", "Si -1.218 -0.579 -0.745", "Si -0.544 -2.092 -2.430", "Ge -3.284 0.515 -1.281", "Ge 2.882 -0.254 -1.016", "O -0.959 -0.073 3.073", "O -1.409 -1.418 0.705", "O 0.188 1.778 1.689", "O 2.752 1.822 2.122", "H 1.107 0.215 -0.721", "H -0.103 -1.357 -3.646", "H 0.564 -2.977 -1.982", "H -1.695 -2.958 -2.811", "H -3.188 1.257 -2.632", "H -3.654 1.555 -0.198", "H -4.455 -0.488 -1.384", "H 3.317 -1.758 -0.842", "H 3.586 0.084 -2.383", "H 3.920 0.422 -0.026", "H 3.179 1.362 1.373", "H -1.201 -0.624 2.290", "H -2.074 -2.123 0.746", "H -1.801 0.189 3.476", "H -0.242 1.123 2.344", "H 0.072 1.306 0.753", "H 3.130 2.716 2.114", "H 1.187 1.815 1.880"], "the products' complex": ["O 1.030 2.170 -0.787", "Si -0.033 0.919 -0.571", "Si -2.103 1.924 -0.077", "Ge -0.057 -0.492 -2.514", "Ge -2.135 -2.297 1.233", "O 3.457 1.155 -1.455", "O -0.142 0.548 3.189", "O 0.468 -0.082 0.658", "O 3.032 -1.005 0.199", "H 1.943 1.902 -1.073", "H -2.082 2.568 1.265", "H -3.195 0.918 -0.100", "H -2.409 2.968 -1.092", "H 0.781 -1.770 -2.288", "H -1.489 -0.934 -2.885", "H 0.529 0.242 -3.742", "H -1.999 -1.990 -0.267", "H -0.814 -2.873 1.770", "H -3.262 -3.327 1.443", "H 3.476 0.868 -2.381", "H 3.400 0.320 -0.926", "H -1.050 0.224 3.308", "H -0.207 1.507 3.323", "H 0.272 0.174 1.600", "H -2.485 -1.006 1.993", "H 2.102 -0.772 0.431", "H 2.970 -1.859 -0.255"]}, "run_times": ["search by a learned potential (OrbMol-v2) plus a model of solvation (27 atoms): 807 s on 32 vCPUs (AMD EPYC).", "convergence of saddles, with the descents to their ends, by B3LYP-D4 in C-PCM water, in PySCF, 8 runs (27 atoms): 417 to 1,936 s each on 8 vCPUs (AMD EPYC, Intel Xeon).", "relaxation of the lowest candidates by B3LYP-D4 in C-PCM water, in PySCF, 4 runs (15 to 27 atoms): 229 to 570 s each on 8 vCPUs (AMD EPYC, Intel Xeon).", "vibrations by B3LYP-D4 in C-PCM water, in PySCF, 5 runs (27 atoms): 537 to 870 s each on 32 vCPUs (AMD EPYC, Intel Xeon).", "def2-TZVPD single points in PySCF, in four functionals in SMD water, and in ωB97M-V also in C-PCM and a vacuum, 13 runs (3 to 27 atoms): 18 to 1,100 s each on 4 vCPUs (AMD EPYC, Intel Xeon).", "search by a learned potential (OrbMol-v2) plus a model of solvation, 3 runs (12 to 15 atoms): 90 to 287 s each on 16 vCPUs (AMD EPYC).", "vibrations by B3LYP-D4 in C-PCM water, in PySCF, 2 runs (13 to 15 atoms): 114 to 179 s each on 16 vCPUs (AMD EPYC).", "relaxation of the lowest candidates by B3LYP-D4 in C-PCM water, in PySCF, 4 runs (3 to 13 atoms): 17 to 178 s each on 4 vCPUs (AMD EPYC, Intel Xeon).", "vibrations by B3LYP-D4 in C-PCM water, in PySCF, 3 runs (3 to 12 atoms): 7 to 235 s each on 4 vCPUs (AMD EPYC, Intel Xeon).", "search by a learned potential (OrbMol-v2) plus a model of solvation, 2 runs (3 to 5 atoms): 10 to 15 s each on 4 vCPUs (AMD EPYC)."]}